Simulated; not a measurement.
{"formula": "PtSc6Se5", "space_group": "C2/m", "property": "electric field gradients and quadrupole couplings", "method": {"name": "r²SCAN", "program": "dft", "known_error": "In our tests on 74 crystals, 83 quadrupole couplings of various elements lay typically 10% from the measured ones, and within 25% four times in five, though small ones can be far off."}, "notes": ["The gradients are for atoms at rest. Vzz is the tensor's principal value of largest size. A coupling is the size of eQVzz/h, for the isotope's tabulated quadrupole moment Q (Stone, IAEA, INDC(NDS)-0833, 2021). A site's number counts its element's sites in the structure's order.", "Spin–orbit coupling is left out, which can move the gradients at and beside Pt. In our tests it moved some heavy elements' by next to nothing, and Bi's in Bi₂Se₃ by over half."], "caution": "Some of these results are doubtful; see the notes after them.", "values": {"sites": {"Pt": {"Vzz_1e21_V_per_m2": null}, "Sc1": {"Vzz_1e21_V_per_m2": -3.0, "asymmetry": 0.01, "Vzz_axis": "along its bonds to Pt and Se", "isotope": "45Sc", "quadrupole_coupling_size_MHz": 16.0, "highest_NQR_line_MHz": 3.42}, "Sc2": {"Vzz_1e21_V_per_m2": -2.88, "asymmetry": 0.03, "Vzz_axis": "along its bonds to Pt and Se", "isotope": "45Sc", "quadrupole_coupling_size_MHz": 15.3, "highest_NQR_line_MHz": 3.28}, "Se1": {"Vzz_1e21_V_per_m2": 3.9, "asymmetry": 0.17}, "Se2": {"Vzz_1e21_V_per_m2": 0.54, "asymmetry": 0.23}, "Se3": {"Vzz_1e21_V_per_m2": -2.37, "asymmetry": 0.05}}}, "structure": {"cell": {"a": 6.741, "b": 11.674, "c": 6.734, "beta": 109.53}, "sites": [["Pt", "2a", 0, 0, 0], ["Sc", "4i", 0.2358, 0, 0.7602], ["Sc", "8j", 0.2356, 0.1578, 0.2366], ["Se", "2d", 0, 0.5, 0.5], ["Se", "4g", 0, 0.3343, 0], ["Se", "4h", 0, 0.1738, 0.5]], "relaxed_in": "r²SCAN", "starting_structure": "a calculated one from the Alexandria database"}, "ground_state": {"method": "r²SCAN", "program": "dft", "energy_above_hull_meV_per_atom": 2, "magnetic_order": "none"}, "notes_on_the_results": {"notes": ["In 10²¹ V/m², Vzz comes out as −6.85 (asymmetry 0.68) at Pt. That isn't given as a value, since it's what is left of large parts that cancel, on which our codes have disagreed.", "At Se1, Se2 and Se3, a coarser mesh of k-points may change the gradient by up to a quarter, or by 0.04 × 10²¹ V/m² where it is small."]}, "run_times": {"this_property": ["r²SCAN single point with electric field gradients, 2 runs (12 atoms): 14 s (360 k-points) and 25 s (768 k-points) on 16 vCPUs (AMD EPYC)."]}}